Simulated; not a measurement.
{"formula": "CaCu3(P2O7)2", "space_group": "P2_1/c", "property": "relaxed structure and formation energy", "method": {"name": "r²SCAN+U (U = 3 eV on Cu)", "program": "dft", "known_error": "On oxides, oxysalts and halides of mono- and divalent Cu in our tests, each left out of the fit of its elements' energies, it missed measured formation enthalpies by 0.02 eV per atom on average. Its competing phases and elements may have used any of our builds. Put on one zero, their energies agreed within 0.13 meV per atom in nine of ten, but about one magnetic run in fifty ended in another state."}, "notes": ["A learned potential took the relaxation's first steps, and DFT finished it. No distortion of lower symmetry was looked for, except any that an order of spins or orbitals brings, so the crystal may be unstable against one.", "The hull is built from a list of measured and predicted phases of these elements, in the same method. Most of those were relaxed by a learned potential and then loosely by DFT, which in a few left the potential's cell as it was.", "The energies of the metals with a U, and of O₂, F₂ and Cl₂, each have a shift that is fitted to measured formation enthalpies.", "A label such as Cu1 counts that element's sites, in the structure's order.", "The formation energy is relative to fcc Ca, Cu's fitted energy, black P (measured enthalpies usually start from red P or else from white P, which lies higher) and O₂'s fitted energy.", "Our list of phases has no other structure of this formula, so none was compared.", "The relaxed crystal is itself among the listed phases, one from the Materials Project.", "In our tests on ten oxides and oxychlorides of divalent Cu, the gap in r²SCAN with a U missed measured ones by 0.4 eV on average, and was from 1.0 too narrow to 0.4 too wide.", "r²SCAN+U can choose the wrong magnetic order, or give one to a crystal that really has none."], "caution": "Some of these results are doubtful; see the notes after them.", "structure": {"cell": {"a": 7.244, "b": 7.714, "c": 9.384, "beta": 109.89}, "sites": [["Ca", "2a", 0, 0, 0], ["Cu", "2b", 0.5, 0, 0], ["Cu", "4e", 0.311, 0.1284, 0.4783], ["P", "4e", 0.0954, 0.048, 0.6998], ["P", "4e", 0.3949, 0.7145, 0.1962], ["O", "4e", 0.1157, 0.5076, 0.817], ["O", "4e", 0.1262, 0.1784, 0.5882], ["O", "4e", 0.1822, 0.635, 0.1704], ["O", "4e", 0.2049, 0.0977, 0.8644], ["O", "4e", 0.3469, 0.6126, 0.6126], ["O", "4e", 0.4898, 0.7226, 0.3686], ["O", "4e", 0.4975, 0.5915, 0.1226]], "relaxed_in": "r²SCAN+U (U = 3 eV on Cu)", "before_relaxation": {"source": "a calculated one from the Materials Project", "space_group": "P2_1/c", "cell": {"a": 7.335, "b": 7.857, "c": 9.458, "beta": 110.33}, "sites": [["Ca", "2a", 0, 0, 0], ["Cu", "2b", 0.5, 0, 0], ["Cu", "4e", 0.3102, 0.1301, 0.4781], ["P", "4e", 0.0945, 0.0526, 0.6997], ["P", "4e", 0.3931, 0.7084, 0.1958], ["O", "4e", 0.1164, 0.5112, 0.8183], ["O", "4e", 0.1247, 0.1824, 0.5882], ["O", "4e", 0.1827, 0.6277, 0.1719], ["O", "4e", 0.2023, 0.1017, 0.8657], ["O", "4e", 0.3423, 0.6192, 0.6147], ["O", "4e", 0.4912, 0.7151, 0.3705], ["O", "4e", 0.4959, 0.5881, 0.1216]]}}, "values": {"formation_energy_eV_per_atom": -2.192, "energy_above_hull_meV_per_atom": 27, "band_gap_eV": 2.16, "gap_is_direct": true, "least_direct_gap_eV": 2.16, "density_g_per_cm3": 3.9, "volume_Å3_per_atom": 11.21, "magnetic_order": "ferrimagnetic", "kind_of_order_is_decided_in_this_method": false, "net_moment_μB_per_formula_unit": 1.0, "dimensions_of_bonding": 3, "is_polar": false, "nearest_neighbours_Å": {"P–O": 1.51, "Cu–O": 1.95, "Ca–O": 2.38}, "neighbours": {"Ca": "8 O at 2.38 to 2.80 Å [2 more O at 3.28 Å]", "Cu1": "6 O (2 at 1.97, 2 at 2.10 and 2 at 2.22 Å) [CuO₆ octahedron, uneven bonds, angles 81 to 99°]", "Cu2": "6 O (4 at 1.95 to 2.01 and 2 at 2.30 to 2.37 Å) [CuO₆ octahedron, uneven bonds, angles 79 to 102°]", "P1 and P2": "4 O at 1.51 to 1.61 Å", "O1, O2 and O5": "1 P at 1.52 to 1.53 Å, 1 Cu at 1.97 to 1.99 Å (P–O–Cu 121 to 128°) and 1 Ca at 2.53 to 2.80 Å", "O3": "2 P at 1.60 and 1.61 Å (136° apart)", "O4": "1 P at 1.53 Å, 2 Cu at 2.22 and 2.37 Å and 1 Ca at 2.38 Å", "O6": "1 P at 1.53 Å and 2 Cu at 2.01 and 2.10 Å", "O7": "1 P at 1.51 Å and 2 Cu at 1.95 and 2.30 Å"}, "shortest_distances_of_other_pairs_Å": {"Cu–Cu": 3.15, "Ca–Cu": 3.62}, "lowest_mixture_of_other_formulas": [{"formula": "Cu2P2O7", "space_group": "C2/c", "share_of_atoms": 0.5, "formation_energy_eV_per_atom": -1.918, "structure_is_from": "the Materials Project"}, {"formula": "CaCuP2O7", "space_group": "P2_1/c", "share_of_atoms": 0.5, "formation_energy_eV_per_atom": -2.52, "structure_is_from": "the Materials Project"}], "energy_above_that_mixture_meV_per_atom": 27}, "notes_on_the_results": {"notes": ["Through its 8 O, Ca shares edges with 4 Cu and 2 P, and corners with 2 Cu and 4 P. Through its 6 O, Cu1 shares edges with 2 Ca and 2 Cu, and corners with 6 P. Through its 6 O, Cu2 shares edges with 1 Ca and 2 Cu, and corners with 1 Ca and 6 P. Through its 4 O, P1 shares an edge with 1 Ca, and corners with 1 Ca, 4 Cu and 1 P (P–O–P 136°). Through its 4 O, P2 shares corners with 1 Ca, 5 Cu and 1 P (P–O–P 136°).", "The magnetic order is undecided, since the lowest states are too close to rank with confidence.", "The gap depends on the order: in r²SCAN+U and on the same k-points, another state, with opposed spins and no net moment, has a gap that is 0.14 eV wider.", "Occupations of the d shells' natural orbitals, out of 1 for each spin, with U = 3 eV on Cu: Cu1, majority 1.00 × 3, 0.99 × 2 and minority 1.00 × 3, 0.99, 0.25; Cu2, majority 1.00 × 3, 0.99 × 2 and minority 1.00 × 3, 0.99, 0.25.", "The electrons with a U may settle in several states, and this is the lowest that a search found in this cell.", "The band gap is direct, at a point near k = (0.31, 0, 0). Both edges of the gap belong to the minority spin. The conduction bands are as low at the zone-boundary point k = (0.5, 0, 0), to within 0.01 eV. Here k is in the reciprocal axes of the conventional cell."]}, "run_times": {"relaxation_and_ground_state": ["The learned potential PET-MAD, first guess at the structure, which DFT may not use (44 atoms): 15 s on 4 vCPUs (Intel Xeon).", "r²SCAN+U single point, 29 runs: from 12 s (44 atoms, 24 k-points, light settings) to 2.1 min (44 atoms, 96 k-points, spin-polarised) on 16 vCPUs (AMD EPYC), summing to 17 min.", "r²SCAN+U search for the lowest filling of the orbitals, 2 runs (44 atoms, 6 k-points, spin-polarised, light settings): 67 s to 4.1 min each on 4 vCPUs (AMD EPYC).", "r²SCAN+U relaxation (44 atoms, 24 k-points, spin-polarised, 9 steps): 59 s on 16 vCPUs (AMD EPYC).", "r²SCAN+U single point with band energies, 2 runs (44 atoms, 96 k-points, spin-polarised): 2.1 min (bands at 26 k-points) and 3.0 min (bands at 78 k-points) on 16 vCPUs (AMD EPYC).", "Together these used 6.5 vCPU-hours."]}}